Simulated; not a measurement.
{"material": "amorphous Si₆₁B₃₉ oxide", "nominal_atomic_percent": {"B": 13.9, "O": 64.35, "Si": 21.75}, "how_its_cells_were_made": "The learned potential PET-MAD-S 1.6 cooled 6 melts of about 101 atoms (starting temperature 4300 to 4500 K) at 120 K/ps, with its pressure corrected to DFT's, to 45% of their starting temperature, and then to 300 K in a few ps. VASP, in r²SCAN+rVV10 without spin, then relaxed each glass's atoms and volume at 0 K. Springs kept the hot anions from pairing. So fast a quench leaves more disorder than a real glass has, and the composition may really crystallise or unmix.", "cell": "Number 5 of 6. One cell's values scatter about the glass's.", "atoms_in_the_cell": {"B": 14, "O": 65, "Si": 22}, "structure": {"method": "A learned potential's quench, last relaxed in r²SCAN+rVV10 by our DFT code.", "cubic_cell_side_angstrom": 11.435, "positions_angstrom": {"B": [[4.33, 11.35, 1.73], [9.86, 10.72, 2.95], [7.64, 8.58, 9.06], [9.34, 6.57, 5.96], [3.04, 8.48, 1.42], [3.9, 1.04, 3.91], [10.79, 8.36, 6.91], [0.64, 5.43, 3.45], [8.0, 2.59, 8.27], [2.97, 7.15, 9.16], [5.8, 5.96, 2.53], [5.52, 6.3, 7.04], [10.2, 6.16, 2.03], [4.29, 2.86, 2.31]], "O": [[3.77, 0.05, 2.97], [9.2, 9.53, 2.94], [9.69, 5.27, 5.76], [10.76, 0.34, 6.52], [6.28, 5.87, 5.98], [3.29, 1.33, 8.74], [6.85, 3.3, 8.1], [5.34, 3.31, 1.52], [3.47, 0.8, 5.19], [11.06, 2.46, 1.5], [10.63, 3.58, 10.63], [6.15, 4.32, 10.51], [2.33, 10.91, 7.36], [1.14, 4.5, 0.74], [7.96, 7.53, 9.94], [6.43, 8.79, 8.49], [8.75, 9.44, 9.06], [10.51, 11.14, 4.05], [4.4, 8.61, 1.57], [7.03, 8.63, 1.74], [4.34, 3.6, 8.84], [10.71, 7.83, 10.29], [0.88, 5.14, 6.46], [9.87, 0.08, 1.85], [0.91, 0.19, 0.93], [5.62, 10.88, 1.6], [0.26, 8.46, 7.92], [10.72, 9.23, 5.89], [3.3, 7.53, 4.55], [2.23, 9.36, 0.77], [10.9, 1.94, 8.56], [11.31, 6.38, 2.82], [10.88, 2.92, 6.12], [8.66, 2.02, 7.2], [8.52, 2.47, 9.54], [1.82, 3.63, 8.36], [1.98, 10.9, 10.05], [5.91, 8.17, 4.74], [8.38, 7.19, 5.23], [4.2, 7.66, 9.49], [3.58, 0.13, 0.61], [6.85, 6.14, 3.37], [2.52, 2.78, 10.71], [4.65, 7.36, 6.84], [0.29, 5.86, 8.87], [4.3, 10.28, 8.95], [9.14, 9.2, 0.32], [1.37, 10.62, 5.06], [6.07, 5.79, 1.2], [9.23, 7.11, 1.89], [5.69, 5.7, 8.24], [10.26, 0.99, 10.92], [3.76, 4.9, 0.17], [2.78, 6.1, 8.27], [1.89, 7.72, 9.78], [10.07, 4.98, 1.35], [9.98, 7.26, 6.95], [2.48, 7.41, 2.01], [1.99, 5.48, 3.58], [0.01, 4.39, 4.08], [3.0, 3.03, 1.88], [5.77, 9.28, 10.9], [4.49, 2.21, 3.5], [4.51, 5.84, 2.99], [3.92, 9.71, 5.71]], "Si": [[2.98, 2.83, 9.16], [11.09, 4.43, 5.65], [10.08, 2.24, 9.92], [2.59, 3.82, 0.52], [4.44, 8.22, 5.46], [2.79, 10.87, 5.81], [0.4, 7.45, 9.2], [11.07, 3.88, 0.72], [5.34, 4.56, 0.44], [6.86, 6.85, 4.82], [5.81, 4.23, 8.92], [10.28, 1.77, 7.07], [9.26, 8.49, 10.33], [2.15, 10.88, 0.22], [5.75, 9.35, 1.07], [3.1, 6.58, 3.26], [11.22, 10.69, 5.42], [5.12, 8.98, 9.45], [1.46, 5.16, 7.98], [8.65, 8.6, 1.75], [10.9, 0.93, 0.97], [2.97, 11.19, 8.8]]}}, "density": {"method": "The volume that VASP's r²SCAN+rVV10 gave after the learned potential's quench.", "known_error": "It was 4% from the measured density (root mean square) in 45 oxide glasses and dense films.", "g_per_cm3": 2.01}, "thermal_conductivity": {"method": "Calculated by the harmonic theory of Allen and Feldman, in r²SCAN+rVV10 without spin, by our plane-wave PAW DFT code. That relaxed the cell's atoms again at its volume, to 0.003 eV/Å, and found its force constants by perturbation theory, at 500 eV and Γ. They were interpolated to 4×4×4 wavevectors, with the long-ranged forces of the Born charges. A mode's diffusivity sums its couplings to the others by the heat flux, and we gave that sum's delta function a Gaussian's standard deviation of 1.7 meV, which is four spacings of the lower half of the modes. The modes have Bose–Einstein statistics, and the structure is frozen at every temperature. Anharmonicity, the long free paths of sound waves, any electrons' heat and a film's interfaces are left out.", "known_error": "It usually reads low, and it failed its check on films. For about 55 bulk oxide glasses at room temperature, it gave a median 0.8 of the measured value, and 0.65 to 1.1 for eight in ten. About a quarter of those were measured as diffusivities, which we multiplied by our own heat capacities. For 19 oxide and nitride films the median was 0.8 too, but that range was 0.5 to 1.6, and it predicted the changes between one laboratory's films no better than assuming none. In–Zn and In–Ga–Zn oxides read 0.45 to 0.75, and no oxide of Hf or Zr could be checked. Other temperatures are nearly unchecked, and the cold values can be much lower still, as Si₃N₄'s was at 100 K.", "at_300_k_w_per_m_k": 0.714, "along_x_y_and_z_at_300_k_w_per_m_k": [0.729, 0.69, 0.722], "by_temperature_w_per_m_k": {"100 K": 0.366, "150 K": 0.493, "200 K": 0.587, "250 K": 0.658, "300 K": 0.714, "400 K": 0.794, "500 K": 0.848, "600 K": 0.886}}, "dielectric_response": {"method": "Perturbation theory in r²SCAN+rVV10 by our DFT code, on a shifted 2×2×2 mesh, with the ions' part from the harmonic modes at Γ. One soft mode can dominate that part in a cell.", "known_error": "These weren't themselves checked against measurements. In 356 oxide cells both constants were a median 2% above those of a method in VASP, whose static constant erred by about 25% against measured oxides. That one was 1.6 to 1.8 times too high for five of nine films with much La or Zr, and only 0.4 to 0.6 of the four highest measured constants, those of Nb₂O₅, SrTa₂O₆, LaLuO₃ and a bismuth borate.", "electronic_dielectric_constant": 2.08, "static_dielectric_constant": 3.42, "mean_born_charges_e": {"B": 2.16, "O": -1.55, "Si": 3.19}}, "run_times": ["r²SCAN+rVV10 relaxation, perturbation theory with a field and Allen–Feldman sums in our DFT code (101 atoms): 433 s on 16 vCPUs (AMD EPYC)."]}